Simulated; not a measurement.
{"formula": "CaAlGeF", "space_group": "P4/nmm", "property": "Bader charges", "method": {"name": "r²SCAN, with Bader's analysis of the density", "program": "our DFT code", "known_error": "In our tests on over 100 crystals, our DFT code's and VASP's mean charges of an element differed by 0.01 e in the median, and by about 0.3 e at most, in perchlorates, where our DFT code's match a calculation with all the electrons."}, "notes": ["A Bader charge is not an oxidation state: in a salt it's usually smaller, and in an alloy it also counts how the atoms share the space.", "Our own script averages the atoms' charges, and gives any maximum of the density on a bond between two like atoms of a non-metal or metalloid to those atoms."], "caution": "The crystal's structure or ground state is in some doubt; see the notes after the results.", "values": {"mean_charges_e": {"Ca": 1.6, "Al": 1.77, "Ge": -2.49, "F": -0.88}, "mean_basin_volumes_Å3": {"Ca": 13.0, "Al": 8.2, "Ge": 36.8, "F": 13.7}}, "structure": {"origin_choice": 2, "cell": {"a": 4.002, "c": 8.962}, "sites": [["Ca", "2c", 0.25, 0.25, 0.3614], ["Al", "2a", 0.75, 0.25, 0], ["Ge", "2c", 0.25, 0.25, 0.8209], ["F", "2b", 0.75, 0.25, 0.5]], "relaxed_in": "r²SCAN", "starting_structure": "a calculated one from the Alexandria database"}, "ground_state": {"method": "r²SCAN", "program": "our DFT code", "energy_above_hull_meV_per_atom": 42, "magnetic_order": "none"}, "notes_on_the_results": {"notes": ["The remaining notes are on the crystal's structure and ground state.", "In r²SCAN, a gap as narrow as this crystal's is often half the real one, or less."]}, "run_times": {"this_property": ["Our DFT code, r²SCAN single point with Bader charges (8 atoms, 294 k-points): 11 s on 4 vCPUs (AMD EPYC)."]}}